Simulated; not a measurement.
{"formula": "NaCmNb4O12", "space_group": "I4/mmm", "property": "refractive index and optical absorption", "method": {"name": "r²SCAN by independent particles, moved to HSE06's gap, without excitons, local fields, phonons or spin–orbit coupling", "program": "dft", "known_error": "We have no test on magnets, and in our tests on 54 other crystals with direct gaps over 1.2 eV, it missed the refractive index measured below the gap by 3% on average."}, "notes": ["In a magnet one shift for all transitions is crude, and those within an ion's own shell, which colour many such crystals, are missing. If p, d or f levels of Cm form a band edge, spin–orbit coupling mixes them, which can brighten a weak or forbidden transition, though not one that parity forbids, and can shrink the spread between polarisations. r²SCAN misplaces the f levels of Cm, so the transitions from or to them are unreliable.", "The onsets share the error of HSE06's gap. We have no test on such magnets, and in our tests on four magnetic dioxides of actinides HSE06 missed the measured gap by 0.3 eV on average.", "The remaining notes are on the crystal's structure and ground state.", "Nearly all the compounds of Cm from which the hull is built are copies of like elements' compounds, so a missing competing phase is likelier than usual.", "The gap in r²SCAN is typically 20 to 30% too narrow, by our tests.", "r²SCAN can choose the wrong magnetic order, or give one to a crystal that really has none."], "caution": "Some of these results are doubtful; see the notes after them.", "values": {"refractive_index_at_long_wavelengths": 2.24, "electronic_permittivity": 5.01, "refractive_index_at_589_nm": 2.33, "refractive_index_at_589_nm_by_polarisation": {"across c": 2.33, "along c": 2.34}, "birefringence_at_long_wavelengths": 0.01, "birefringence_at_589_nm": 0.005, "abbe_number": 18, "onset_of_direct_absorption_at_1_per_μm_eV": 3.74, "onset_above_band_gap_eV": 0.95, "onset_of_direct_absorption_at_10_per_μm_eV": 4.17, "direct_absorption_at_589_nm_per_μm": 0, "efficiency_of_an_ideal_solar_cell_0.5_μm_thick_by_direct_absorption_percent": 0.6}, "structure": {"cell": {"a": 5.536, "c": 15.813}, "sites": [["Na", "2a", 0, 0, 0], ["Cm", "2b", 0, 0, 0.5], ["Nb", "8g", 0, 0.5, 0.1289], ["O", "4c", 0, 0.5, 0], ["O", "4d", 0, 0.5, 0.25], ["O", "16m", 0.2432, 0.2432, 0.3864]], "relaxed_in": "r²SCAN", "starting_structure": "a guess, made by putting other elements into another crystal's structure, with its cell estimated from like compounds, by learned potentials and a fit to DFT's volumes"}, "ground_state": {"method": "r²SCAN", "program": "dft", "energy_above_hull_meV_per_atom": 62, "magnetic_order": "antiferromagnetic"}, "notes_on_the_results": {"notes": ["Every transition is moved up by 0.93 eV, which makes the least direct gap 2.83 eV, as in HSE06. The band gap in HSE06 is 2.79 eV, and without phonons nothing is absorbed between the two. The calculated cell, of 36 atoms, is nearly 8 copies of a smaller one, whose bands it folds together, so the least direct gap here may be an indirect gap of that smaller cell.", "The transition across r²SCAN's least direct gap is forbidden or nearly so: its Kane energy 2|p|²/m is under 0.01 eV. The first transition at that point whose mean Kane energy is 1 eV or more lies 0.93 eV higher.", "Direct absorption that is under 1 per μm, but can still matter in a thick piece, begins at the least direct gap of 2.83 eV.", "Some polarisation reaches 1 per μm at 3.73 eV, and at 3.98 eV all of them do, a spread of 0.25 eV. By axis, it is first reached at 3.73 eV across c and 3.98 eV along c.", "Up to 10 eV, the mean ε₂, smoothed by 0.1 eV, has peaks of 8.5 at 6.3 eV and 4.4 at 9.1 eV.", "Sunlight (AM1.5G) offers 3.2 mA/cm² above the band gap of 2.79 eV, of which a film 500 nm thick on a mirror, with no reflection at its front, absorbs 0.3. With only the radiative loss of a perfect absorber with that gap, a film's efficiency would be 0.6%.", "Spin–orbit coupling, which is left out, narrows the band gap by an estimated 0.09 eV, and may move the onsets by as much. The Abbe number would be lower, with the edge so near to blue light."]}, "run_times": {"this_property": ["HSE06 single point with band energies (36 atoms, 3×3×3 k-mesh, bands at 6 k-points, spin-polarised): 11 min on 32 vCPUs (Intel Xeon).", "r²SCAN single point with independent-particle optics, 2 runs (36 atoms, 128 k-points, spin-polarised): 1.7 min (1 k-point for the optics, 115 empty bands) and 54 min (169 empty bands, k·p interpolation between the k-points) on 16 vCPUs (Intel Xeon).", "Together these used 21 vCPU-hours."]}}